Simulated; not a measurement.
{"formula": "Ba2Ag5GaAl4", "space_group": "Amm2", "property": "optical response and colour of a metal", "method": {"name": "r²SCAN", "program": "dft", "known_error": "In our tests on 21 metals, its reflectance near 633 nm missed the measured one by 4 percentage points in the median, but by 19 to 28 in copper, TiN and AuAl₂, and in an earlier test by 38 in VN."}, "notes": ["The spectrum is that of independent particles, without local fields or spin–orbit coupling. The free electrons' damping isn't calculated, but taken as 0.1 eV. The transitions between bands are smeared by 0.1 eV, and their lifetimes, which would smooth peaks and dips, are left out.", "A reflectance is a flat surface's at normal incidence, and the colour is that of its mirror reflection in daylight. They and ε are means over polarisations. The film is free-standing and has that mean ε, and the sunlight is AM1.5G. The sphere is far smaller than the wavelength, and a value for a range is a mean over photon energy.", "r²SCAN puts the filled d bands of Ag too high, so any transitions from them begin too low, in a true metal by some tenths of an eV.", "The lowest plasmon is taken as the first energy at which ε₁ rises through zero with an ε₂ under 2, or under 5 if that zero is sharp. The strongest peak of energy loss can lie far higher. Over 8 eV ε₁ often grazes zero, so the plasmon can be many eV wide, and another zero could have counted. Its energy hasn't been tested against measurement."], "structure": {"cell": {"a": 5.516, "b": 11.051, "c": 8.701}, "sites": [["Ba", "2a", 0, 0, 0], ["Ba", "2b", 0.5, 0, 0.3502], ["Ag", "2a", 0, 0, 0.6039], ["Ag", "4d", 0, 0.2007, 0.3914], ["Ag", "4e", 0.5, 0.1942, 0.9429], ["Ga", "2b", 0.5, 0, 0.7534], ["Al", "8f", 0.2503, 0.2026, 0.6651]], "relaxed_in": "r²SCAN", "starting_structure": "a calculated one, made by putting other elements into a structure from the Materials Project or the Crystallography Open Database and relaxing it with the learned potential PET-OMat"}, "values": {"unscreened_plasma_energy_of_free_electrons_eV": 2.81, "least_unscreened_plasma_energy_over_polarisations_eV": 2.7, "polarisation_of_plasmon_and_onset": "none, as they are those of the mean ε", "lowest_plasmon_eV": 10.42, "interband_onset_eV": null, "reflectance_percent": {"450 nm": 56, "550 nm": 55, "633 nm": 57, "650 nm": 57}, "permittivity_at_633_nm": {"ε1": -2.1, "ε2": 22}, "interband_ε2": {"0.5 eV": 58, "0.75 eV": 45, "1 eV": 27, "1.25 eV": 24, "1.5 eV": 28, "2 eV": 21, "3 eV": 14, "5 eV": 4.6}, "plasmonic_quality_−ε1/ε2_at_633_nm": 0.1, "colour_CIELAB": {"L*": 80, "a*": 0, "b*": 0, "C*": 0}, "sunlight_absorbed_by_an_opaque_piece_percent": 42, "daylight_through_a_10_nm_film_percent": 22, "width_of_hyperbolic_range_eV": 0.0, "absorption_of_a_small_sphere_in_water_um2_per_um3": {"400 to 700 nm": 15, "700 to 1350 nm": 5.1}, "mean_interband_ε2_from_800_to_2500_nm": 34}, "ground_state": {"method": "r²SCAN", "program": "dft", "energy_above_hull_meV_per_atom": 0, "magnetic_order": "none"}, "notes_on_the_results": {"notes": ["The free electrons' plasma energy is 2.81 eV (2.9 along a, 2.7 along b and 2.8 along c). The mean ε₁ first rises through zero at 1.04 eV, but with an ε₂ of 27 that is too damped to count as a plasmon. The lowest zero that is sharp, or has little loss, is the plasmon at 10.42 eV.", "The mean ε₂ of the transitions between bands is already over 1 at 0.3 eV, the lowest energy that is looked at, so no onset is given. A clear window, in which it stays under 1 just above the plasmon, is looked for only where the plasmon lies under 5 eV.", "At 633 nm, by axis, ε is −5.7 + 27i along a, 2.5 + 20i along b and −3.2 + 19i along c. Depending on the polarisation, it reflects 62% along a, 51% along b and 56% along c, a contrast of 11 points.", "The absorption of a small sphere of it in water has no strong, clear peak between 0.5 and 5 eV, but rises to 116 μm² per μm³ by 5 eV. The sphere's plasmon needs ε₁ near −3.5 and a small ε₂.", "From 1.59 eV to 2.20 eV, ε₁ is negative for one polarisation and positive for another, and that is the widest of several such stretches. But to count as hyperbolic it has to be larger in size than ε₂ in both, and no such range is 0.05 eV wide. Within that stretch it comes nearest at 2.04 eV, where ε is −5.8 + 25i along a, 3.0 + 20i along b and −2.1 + 18i along c."]}, "run_times": {"this_property": ["r²SCAN single point with independent-particle optics (12 atoms, 216 k-points, 156 bands, k·p interpolation between the k-points): 2.5 min on 4 vCPUs (AMD EPYC)."]}}